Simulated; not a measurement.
{"formula": "Ba3V(BO3)3", "space_group": "R-3", "property": "magnetic ordering temperature, exchange couplings and magnons", "method": {"name": "r²SCAN+U (U = 1 eV on V) fit to collinear orders' energies, with a classical Monte Carlo", "program": "The DFT code and UppASD 6.0.2", "known_error": "On oxides and fluorides with a U it was mostly too low, and came within a quarter of the measured ordering temperature for 7 of 9 in our first test but only 1 of 11 in a second, where it gave 0.1 to 2 times the measured one, and it was far too high for a ferromagnetic iodide."}, "notes": ["These values belong to the calculated collinear order, which may well not be the real one, and another order would have others.", "The couplings are from the energies of collinear orders, with the relaxed crystal held. 13 runs were made, in cells of up to 64 atoms. The k-meshes have 12 to 27 points.", "The model leaves out anisotropy, which can hold a collinear order against a small gain.", "The Curie–Weiss temperature is much rougher than an ordering temperature, and can have the wrong sign where couplings compete.", "A coupling's neighbours are the number of such pairs that an atom of its first site has, on average.", "With the same couplings, quantum spins S would have mean-field and Curie–Weiss temperatures (S + 1)/S times as large as these classical ones.", "With a U the couplings and magnons may still be too strong. Classical spins order too low, which can hide that in the temperature.", "An element's sites are numbered as they come in the structure.", "The remaining notes are on the crystal's structure and ground state.", "In our tests on oxides, the gap in r²SCAN with a U missed measured ones by 0.5 eV on average, and was about as often too wide as too narrow.", "r²SCAN+U can choose the wrong magnetic order, or give one to a crystal that really has none."], "caution": "Some of these results are doubtful; see the notes after them.", "structure": {"cell": {"a": 12.641, "c": 9.233}, "sites": [["Ba", "18f", 0.0388, 0.4714, 0.3035], ["V", "3a", 0, 0, 0], ["V", "3b", 0, 0, 0.5], ["B", "18f", 0.0532, 0.1794, 0.233], ["O", "18f", 0.014, 0.258, 0.1897], ["O", "18f", 0.0286, 0.8872, 0.1379], ["O", "18f", 0.0461, 0.1503, 0.3791]], "relaxed_in": "r²SCAN+U (U = 1 eV on V)", "starting_structure": "a guess, made by putting other elements into another crystal's structure, and relaxing or resizing it with learned potentials"}, "values": {"curie_temperature_K": null, "mean_field_temperature_K": null, "curie_weiss_temperature_K": 5.8, "model_keeps_the_order": false, "magnon_bandwidth_meV": null, "mean_spins_with_what_they_induce_μB": {"V1": 2.0, "V2": 2.0}, "chief_couplings": [{"pair": "V1–V2", "distance_Å": 4.62, "neighbours": 2, "J_meV": 0.75}, {"pair": "V1–V2", "distance_Å": 7.46, "neighbours": 6, "J_meV": 0.0}, {"pair": "V1–V1", "distance_Å": 7.92, "neighbours": 6, "J_meV": -0.01}, {"pair": "V1–V1", "distance_Å": 9.23, "neighbours": 2, "J_meV": 0.0}, {"pair": "V2–V2", "distance_Å": 7.92, "neighbours": 6, "J_meV": 0.0}]}, "ground_state": {"method": "r²SCAN+U", "program": "dft", "energy_above_hull_meV_per_atom": 0, "magnetic_order": "ferromagnetic", "kind_of_order_is_decided_in_this_method": false}, "notes_on_the_results": {"notes": ["They are fitted to E = −Σ J e·e over pairs of unit vectors, so a positive J favours parallel spins. There are 6 couplings, out to 9.2 Å, which take in those of longer bonds. Of the couplings, 1 is too small to tell from none, and taken as none. The fit misses the energies by 0.00 meV per spin, where those energies span 1.5 meV per spin.", "All of one atom's couplings add up to: V1 +1.45, V2 +1.52 meV.", "Cooled in UppASD, the model ends in a spiral or canted state, 0.02 meV per spin below this order. That gain is 2.4% of the cooled state's energy. In that state the V1–V2 pairs at 7.46 Å that are parallel in this order have a mean cosine of −0.50, and the V1–V1 pairs at 7.92 Å that are parallel in this order have a mean cosine of −0.50.", "In a classical Monte Carlo (UppASD) the cooled state orders at 0.64 K, against 5.9 K in mean field. Since that state isn't the collinear order that was calculated, neither of its temperatures is given as a value. Its couplings of over a twentieth of the strongest join the spins only into chains. The Monte Carlo's figure then rests on what little holds the order together, and on the shape of the sample that was simulated, so it isn't given as a value. Whether and where the real crystal orders would also depend on quantum fluctuations and on the anisotropy, which is left out.", "The remaining notes are on the crystal's structure and ground state.", "The magnetic order is undecided, since the lowest states are too close to rank with confidence."]}, "run_times": {"this_property": ["r²SCAN+U single point, 13 runs (spin-polarised): from 8 s (32 atoms, 3×3×3 k-mesh) to 38 s (64 atoms, 18 k-points) on 16 vCPUs (AMD EPYC), summing to 5.3 min.", "UppASD, classical Heisenberg Monte Carlo temperature scan with the model's ground state (2 spins and 15 couplings per cell, supercells of some thousands of spins): 23 s on 16 vCPUs (AMD EPYC).", "Together these used 92 vCPU-minutes."]}}